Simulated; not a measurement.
{"formula": "NaVSe2", "space_group": "R-3m", "property": "surface energy and work function", "of": {"face": "(1 0 -1 4)", "termination": "Se, with NaV at 0.15 Å beneath it as cut"}, "method": {"name": "r²SCAN on a slab", "program": "dft", "known_error": "In our r²SCAN tests on four faces of Fe and Ni, work functions were 0.25 to 1.0 eV too low, and Fe's mean surface energy matched measurement; other magnets' are untested."}, "notes": ["The slab was started in the crystal's magnetic order, and no other was tried at the face.", "The surface stress is rough: in our test on one face of a metal, it went from 0.8 to 1.9 N/m with the mesh and the thickness.", "The moments are sizes, for each element's outermost atoms, however deep those lie. Each is within a sphere whose radius is about 0.4 of its atom's shortest bond, so a change in that bond at the face changes the value by that alone.", "The cut breaks 6.5 Na–Se (2.95 Å) and 6.5 V–Se (2.59 Å) bonds per nm², for the two new faces together.", "The slab is bare and stoichiometric. A learned potential (PET-OMat) chose its cut and starting positions, from which r²SCAN relaxed it, with its middle held. A reconstruction may have been missed, and no other thickness was tried.", "The remaining notes are on the crystal's structure and ground state.", "Without a U, r²SCAN can turn an insulating sulfide or selenide with moments into a metal, as r²SCAN did GaV₄S₈ in our tests, though most such metals had no gap in HSE06 either.", "r²SCAN can give a metal moments that are too large, or that the real one lacks, and can choose the wrong order."], "caution": "Some of these results are doubtful; see the notes after them.", "values": {"surface_energy_J_per_m2": 0.37, "work_function_eV": 4.44, "tensile_surface_stress_averaged_over_directions_N_per_m": 1.1, "outer_atoms_move_out_from_slab_middle_A": {"Se": 0.17}, "moment_within_spheres_of_topmost_atoms_μB": {"V": 1.73}, "their_moment_within_spheres_in_the_crystal_μB": {"V": 1.9}}, "structure": {"cell": {"a": 3.754, "c": 20.597}, "sites": [["Na", "3a", 0, 0, 0], ["V", "3b", 0, 0, 0.5], ["Se", "6c", 0, 0, 0.2361]], "relaxed_in": "r²SCAN", "starting_structure": "a calculated one from the Materials Project", "slab": {"atoms": 32, "thickness_A": 11.0, "surface_cell": {"a": 7.56, "b": 8.96, "gamma": 64.6}}}, "ground_state": {"method": "r²SCAN", "program": "dft", "energy_above_hull_meV_per_atom": 0, "magnetic_order": "ferromagnetic", "kind_of_order_is_decided_in_this_method": false}, "notes_on_the_results": {"notes": ["Relaxed in a learned potential, the crystal itself gains a little by distorting, which may have lowered this surface energy by up to 0.03 J/m².", "The atoms of so soft a crystal can stay where the learned potential left them, with forces under the limit, so the outer atoms' moves are unsure.", "The remaining notes are on the crystal's structure and ground state.", "The magnetic order is undecided, since an order that lay near or below parallel spins in rougher runs has no final run on this structure.", "A distortion to a lower symmetry strains the crystal by up to 1.4%, which is averaged out in the structure that is given."]}, "run_times": {"this_property": ["The learned potential PET-OMat, first guess at the structure, which DFT may not use (8 atoms): 9 s on 4 vCPUs (Intel Xeon).", "The learned potential PET-OMat, screening and relaxations of candidate slabs, 3 runs (at most 96 atoms): from 44 s (1 face) to 3.5 min (13 faces) on 16 vCPUs (AMD EPYC), summing to 4.9 min.", "r²SCAN relaxation in a fixed cell, 3 runs (spin-polarised, cell with vacuum, 5 steps): from 90 s (32 atoms, 25 k-points) to 6.2 min (56 atoms, 18 k-points) on 16 vCPUs (AMD EPYC), summing to 9.2 min.", "r²SCAN single point, 6 runs (spin-polarised): from 80 s (8 atoms, 1,440 k-points) to 6.4 min (56 atoms, 36 k-points, cell with vacuum) on 16 vCPUs (AMD EPYC), summing to 15 min.", "Together these used 7.7 vCPU-hours.", "These runs were for 3 cuts of its faces together."]}}